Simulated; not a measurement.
{"material": "amorphous In₉₀Ge₁₀ oxide", "family": "amorphous oxide semiconductors", "design": {"base": "In", "second": "Ge", "second_percent": 10, "third": null, "third_percent": 0, "fourth": null, "fourth_percent": 0}, "nominal_atomic_percent": {"Ge": 3.92, "In": 35.29, "O": 60.78}, "method": "The learned potential PET-MAD-S 1.6 cooled 6 melts of about 102 atoms (starting temperature 3100 to 3700 K) at 69 to 240 K/ps, with its pressure corrected to DFT's, to 45% of their starting temperature, and then to 300 K in a few ps. r²SCAN+rVV10 then relaxed each glass's atoms and volume at 0 K. Springs kept the hot anions from pairing. So fast a quench leaves more disorder than a real glass has, and the composition may really crystallise or unmix. VASP then calculated the cells in r²SCAN+rVV10 at one k-point, without spin. A cell counts as relaxed if no force is over 0.15 eV/Å. A learned potential proposes how the ions follow a strain or a field, and directions in which it slides are pinned. That can leave one cell's modulus a fifth too high. The moduli are Voigt's averages, an upper bound. Neighbours are counted within 1.32 times the cation's usual distance to its three nearest anions, and their means are over the cations. The mean bond length averages each kind of bond's median. The formation energy is from the elements' crystals and molecules, whose runs had their own cutoff and k-meshes, with no correction. The electrons' responses are plain r²SCAN's. ε∞ is from our DFT code, by perturbation theory on a 3×3×3 mesh, with the cells as VASP had relaxed them. The ions' part of κ is VASP's, with Born charges from a finite field at one k-point. The spectrum is VASP's, of independent electrons on a 3×3×3 mesh, with the empty bands raised by HSE06's shift. Tauc's line is fitted where α is 30,000 to 200,000 per cm, and no gap is given where it ends well below the cells' lowest transitions. The index is at 633 nm, from our DFT code's ε∞, with that spectrum's dispersion.", "check_against_measurements": {"summary": "Against measurements on dense films and bulk glasses of oxides and oxynitrides, this method's mean error, and its root-mean-square error in a change, were: density 1% low and 5% (45 cases); Young's modulus 18% low and 21% (29 cases); index 1% high and 3% (34 cases); dielectric constant κ 3% low and 37% (76 cases); Tauc gap 13% low and 23% (31 cases, and 1 with no value). Over amorphous materials of all sorts, they were 1% high and 2% for 50 bond lengths, and 1% high and 13% for 53 coordination numbers. No formation energy or thermal conductivity was compared. Those cases had ε∞ from VASP's finite field at one k-point, so the index and κ with our DFT code's ε∞ haven't been compared with measurements.", "properties": {"density": {"bar": "met", "least_change_taken_as_resolved": "12%"}, "Young's modulus": {"bar": "missed, with an error in a change of 21% (23% among films), against a bar of 11% and 64% for predicting no change", "least_change_taken_as_resolved": "26%"}, "refractive index": {"bar": "missed, with an error in a change of 4.1% among films, against a bar of 3.5% and 19% for predicting no change", "least_change_taken_as_resolved": "7%"}, "dielectric constant κ": {"bar": "missed, with an error in a change of 37% (45% among films), against a bar of 15% and 90% for predicting no change", "least_change_taken_as_resolved": "57%"}, "mean bond length": {"bar": "missed, with an error in a change of 2.7% among films, against a bar of 2% and 22% for predicting no change", "least_change_taken_as_resolved": "4%"}, "mean coordination number": {"bar": "missed, with an error in a change of 13% (15% among films), against a bar of 10% and 69% for predicting no change", "least_change_taken_as_resolved": "17%"}}}, "density_g_per_cm3": {"mean": 6.657, "standard_error": 0.038, "cells": 6}, "youngs_modulus_gpa": {"mean": 102.828, "standard_error": 4.051, "cells": 6}, "refractive_index": {"mean": 2.164, "standard_error": 0.006, "cells": 4}, "static_dielectric_constant": {"mean": 15.493, "standard_error": 0.264, "cells": 4}, "mean_coordination": {"mean": 5.517, "standard_error": 0.039, "cells": 6}, "mean_bond_length_angstrom": {"mean": 2.13, "standard_error": 0.003, "cells": 6}, "formation_energy_ev_per_atom": {"mean": -1.779, "standard_error": 0.006, "cells": 6}, "reuss_lower_bound_on_youngs_modulus_gpa": 89.021, "neighbours": {"Ge": {"O": {"number": 4.375, "median_distance_angstrom": 1.793}}, "In": {"O": {"number": 5.644, "median_distance_angstrom": 2.159}}, "O": {"Ge": {"number": 0.282, "median_distance_angstrom": 1.793}, "In": {"number": 3.277, "median_distance_angstrom": 2.159}}}, "notes_on_the_results": {"remarks": ["2 of the 6 melts showed Bragg peaks at first, and ended amorphous only when cooled again, faster.", "HSE06's highest filled and lowest empty levels at Γ, which may be a defect's, lie 2.36, 2.25, 2.22, 2.28 eV apart in the cells. It puts the six levels on each side of the gap 1.06 eV further apart, on average, than r²SCAN does.", "No Tauc gap is given, since the fitted line ends below the cells' lowest transitions.", "The cells' own indices are 2.149, 2.169, 2.177, 2.162, and those cells' mean density is 6.667 g/cm³."]}, "run_times": ["r²SCAN response to a field in our DFT code, 4 runs (102 atoms): 27 to 28 s each on one H100."]}